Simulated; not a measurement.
{"compound": "Y2(C5H4Me)4(OiPr)2", "formula": "C30H42O2Y2", "g_per_mol": 612.5, "ligands_with_charges_guessed_from_their_bond_lengths": {"C5H4Me": "Cc1cc[cH-]c1, bound by 5 C", "OiPr": "CC(C)[O-], bound by 1 O to 2 metal atoms"}, "crystal": "The start is a measured structure (at 298 K, Li et al., 2000, doi:10.1107/S0108270100004133; COD 2011183). As it's used here, it's in P2_1/c and is made of molecules, with 2 C30H42O2Y2 in a primitive cell.", "method": "Plane-wave PAW DFT in VASP 6.6.1, at 520 eV, without spin–orbit coupling. rev-vdW-DF2 relaxed the crystal, with its cell and in its starting symmetry unless a mode at Γ proved clearly unstable, and the free molecule. r²SCAN-D4, r²SCAN+rVV10 and, in all but the dearest crystals, PBE0-D4 are single points on those structures. The compound is taken to stay this crystal and to evaporate whole: melting, other crystal forms, the loss of a ligand and decomposition weren't calculated, so a value doesn't show that it can be sublimed. Each molecule is in a cube that keeps it over 9 Å from its images, with a dipole correction. The crystal's k-mesh is 2×2×2 for its energies, in a primitive cell of 9.8×12.1×12.2 Å, and repeats over at least 10.5 Å for its relaxation. PBE0's exact exchange is cut off at 7 Å in both phases. No other size of molecule was tried in the vapour. Its vibrations weren't calculated, so it has no vapour pressure, and the crystal's stability is untested.", "known_errors": ["In a check against measurements, rev-vdW-DF2 met our marks for enthalpies and temperatures, but missed our mark for changes between like compounds. They're mostly halides, carbonyls, cyclopentadienyls and β-diketonates, with no amide or alkoxide. Some vibrations, single points and gases' shapes were redone after its first scores.", "On 69 measured crystals the enthalpy's mean error was 13% in rev-vdW-DF2, 13% in r²SCAN-D4, 19% in r²SCAN+rVV10 and 11% in PBE0-D4, with biases of +8%, +3%, +17% and +3%. Part of that is the measurements', as two of one compound differ by 13% on average, in the 39 that have several. In rev-vdW-DF2 the change between 92 like pairs was off by 14 kJ/mol (81% of its mean size), with the right sign in 40 of the 53 changes of 10 kJ/mol or more.", "On 29, the kelvins at which a measured pressure is reached were off by 8%, 12%, 8% and 12%, in that order of methods, and the pressures by a mean 1.0, 1.6, 1.0 and 1.7 powers of ten. For the 16 metal-organics, hypothetical packings included, log10 of the calculated pressure over the measured one averaged +1.2, +1.9, +0.1 and +2.4, and 9 M(acac)3's entropies of sublimation were 12 to 20% too high, which r²SCAN+rVV10's high enthalpies offset.", "Hypothetical packings were off by 24% in 25 enthalpies and 15% in 6 temperatures, in rev-vdW-DF2. The worst temperature, ZrBr4's, was off by -44%.", "A second DFT program, our DFT code, repeated 44 early crystals' static energies on the same structures. It differed by a mean 1.5% in r²SCAN+rVV10, but was always lower in rev-vdW-DF2: by 4 to 7% for compounds with carbon, and by up to 18% for halides.", "In small crystals, 680 eV (six tested) or finer grids (five) moved the static energies by 0.6% at most. Another 3 Å on the least vacuum and the mesh's least repeat (eleven) moved them by up to 0.3%, or 2% in SbI3. A larger cell for the vibrations moved six crystals' entropies by up to 1.6%, and their lowest optical modes by up to 7%, but in 39 whose first cell had forces of over 0.04 eV/Å it moved the entropy by up to 6%, and in 17 of those a low mode by 10 to 58%. ", "For a random 30 early molecules of over 35 atoms, a longer search of the gas's shapes, from another seed, gained at most 0.6 kJ/mol (0.3% of the static energy). "], "spin": {"net_unpaired_electrons": "0", "about": "No other spin of the crystal's own molecule was calculated. The monomer's spin was chosen separately."}, "sublimation": [{"change": "Y2(C5H4Me)4(OiPr)2, crystal → Y2(C5H4Me)4(OiPr)2, gas", "static_energy_kJ_per_mol": {"rev-vdW-DF2": 175.9, "r²SCAN-D4": 152.9, "r²SCAN+rVV10": 180.6, "PBE0-D4": 147.9, "range": "32.7 kJ/mol, 20% of their mean size"}, "enthalpy_at_298_K_kJ_per_mol_guessed_as_2RT_less": {"rev-vdW-DF2": 170.9, "r²SCAN-D4": 148.0, "r²SCAN+rVV10": 175.7, "PBE0-D4": 142.9, "range": "32.8 kJ/mol, 21% of their mean size"}}, {"change": "1/2 Y2(C5H4Me)4(OiPr)2, crystal → YC15H21O (the monomer), gas", "static_energy_kJ_per_mol": {"rev-vdW-DF2": 198.7, "r²SCAN-D4": 189.1, "r²SCAN+rVV10": 208.0, "PBE0-D4": 184.6, "range": "23.4 kJ/mol, 12% of their mean size"}, "enthalpy_at_298_K_kJ_per_mol_guessed_as_2RT_less": {"rev-vdW-DF2": 193.8, "r²SCAN-D4": 184.1, "r²SCAN+rVV10": 203.0, "PBE0-D4": 179.7, "range": "23.3 kJ/mol, 12% of their mean size"}}], "parts_of_the_first_static_energy_kJ_per_mol": {"parting_the_rigid_molecules_in_rev-vdW-DF2": 179.6, "their_relaxing_in_the_gas_in_rev-vdW-DF2": -3.7, "the_D4_term_of_r²SCAN-D4": 95.7, "the_D4_term_of_PBE0-D4": 151.2}, "in_rev-vdW-DF2": {"mean_bonds_Å": {"measured": {"Y–O": 2.233, "Y–C": 2.666, "Y to Y (bridged, and perhaps no bond)": 3.546}, "relaxed_crystal": {"Y–O": 2.239, "Y–C": 2.675, "Y to Y (bridged, and perhaps no bond)": 3.526}, "gas": {"Y–O": 2.255, "Y–C": 2.675, "Y to Y (bridged, and perhaps no bond)": 3.538}}, "crystal": {"density_g_per_cm3": 1.435, "short_contacts_between_molecules_Å": {"C···H": 2.56, "H···H": 2.14, "C···C": 3.53}, "space_group": "P2_1/c", "hall_symbol": "-P 2ybc", "cell_Å_and_degrees": [9.764, 12.164, 14.385, 90.0, 123.957, 90.0], "fractional_sites": "Y 0.3319 0.9808 0.3601; O 0.5972 0.9309 0.4839; C 0.6887 0.7410 0.4977; C 0.8091 0.8933 0.4474; C 0.8850 0.9645 0.2154; C 0.3849 0.9453 0.1275; C 0.6556 0.8515 0.4393; C 0.2398 0.7696 0.3090; C 0.2555 0.7893 0.4118; C 0.3606 0.1781 0.2901; C 0.1912 0.1491 0.2183; C 0.1034 0.8320 0.2245; C 0.1300 0.8642 0.3907; C 0.4533 0.1054 0.2685; C 0.1802 0.0593 0.1514; C 0.0347 0.8916 0.2745; C 0.3419 0.0308 0.1825; H 0.5761 0.7071 0.4869; H 0.7338 0.6819 0.4626; H 0.7838 0.7502 0.5879; H 0.7865 0.9734 0.4055; H 0.9120 0.9025 0.5362; H 0.8462 0.8340 0.4076; H 0.7734 0.9197 0.1959; H 0.8606 0.9956 0.1356; H 0.8980 0.0366 0.2663; H 0.3831 0.9802 0.0558; H 0.2965 0.8764 0.0948; H 0.5095 0.9115 0.1861; H 0.5572 0.8394 0.3488; H 0.3179 0.7159 0.2967; H 0.3483 0.7543 0.4929; H 0.4103 0.2433 0.3523; H 0.0876 0.1895 0.2136; H 0.0579 0.8335 0.1360; H 0.1094 0.8955 0.4528; H 0.5872 0.1059 0.3107; H 0.0667 0.0182 0.0874"}, "gas": {"Y2(C5H4Me)4(OiPr)2": {"search": "The learned potential OrbMol-v2 relaxed 40 shaken starts, with any groups turned, and no other isomer tried. DFT relaxed the shape that it has in the crystal's start, and the potential's lowest. They ended within 0.3 kJ/mol. One ring was then turned halfway to its next atom and it was relaxed again, which gained under 0.3 kJ/mol, if anything.", "ligand_atoms_at_bonding_distance": "Y has 10 C and 2 O (×2)", "dipole_D": 0.0, "structure_Å": "Y 0.053 -1.419 -1.055; Y -0.053 1.419 1.055; O -0.860 0.660 -0.883; O 0.860 -0.660 0.883; C -1.028 2.185 -2.787; C -3.087 1.363 -1.601; C 1.028 -2.185 2.787; C 3.087 -1.363 1.601; C 2.496 -3.965 -2.125; C -2.947 -2.428 -2.969; C -2.496 3.965 2.125; C 2.947 2.428 2.969; C -1.658 1.028 -2.018; C 1.658 -1.028 2.018; C 0.974 -0.801 -3.483; C 1.928 -0.272 -2.576; C -1.534 -2.923 0.484; C -0.738 -3.830 -0.264; C -0.974 0.801 3.483; C -1.928 0.272 2.576; C 0.738 3.830 0.264; C 1.534 2.923 -0.484; C 1.040 -2.217 -3.409; C 2.575 -1.364 -1.944; C -2.409 -2.266 -0.415; C -1.142 -3.740 -1.622; C -1.040 2.217 3.409; C -2.575 1.364 1.944; C 1.142 3.740 1.622; C 2.409 2.266 0.415; C 2.030 -2.576 -2.453; C -2.172 -2.767 -1.728; C -2.030 2.576 2.453; C 2.172 2.767 1.728; H -0.005 1.941 -3.105; H -1.624 2.416 -3.685; H -0.993 3.088 -2.156; H -3.541 0.535 -1.039; H -3.096 2.264 -0.966; H -3.708 1.563 -2.489; H 0.005 -1.941 3.105; H 1.624 -2.416 3.685; H 0.993 -3.088 2.156; H 3.541 -0.535 1.039; H 3.096 -2.264 0.966; H 3.708 -1.563 2.489; H 3.317 -4.275 -2.795; H 1.690 -4.706 -2.236; H 2.880 -4.036 -1.094; H -3.710 -3.196 -3.179; H -2.299 -2.367 -3.860; H -3.476 -1.468 -2.868; H -3.317 4.275 2.795; H -1.690 4.706 2.236; H -2.880 4.036 1.094; H 3.710 3.196 3.179; H 2.299 2.367 3.860; H 3.476 1.468 2.868; H -1.704 0.152 -2.704; H 1.704 -0.152 2.704; H 0.323 -0.228 -4.143; H 2.132 0.780 -2.393; H -1.479 -2.762 1.556; H 0.024 -4.500 0.134; H -0.323 0.228 4.143; H -2.132 -0.780 2.393; H -0.024 4.500 -0.134; H 1.479 2.762 -1.556; H 0.449 -2.913 -4.002; H 3.374 -1.292 -1.210; H -3.151 -1.515 -0.147; H -0.747 -4.332 -2.445; H -0.449 2.913 4.002; H -3.374 1.292 1.210; H 0.747 4.332 2.445; H 3.151 1.515 0.147"}, "YC15H21O (the monomer)": {"search": "The learned potential OrbMol-v2 relaxed 56 shaken starts, with its groups turned and its ligands swung about the metal. DFT relaxed the shape that it has in the crystal's start, and the potential's lowest. The second ended lower, by 3.5 kJ/mol. One ring was then turned halfway to its next atom and it was relaxed again, which gained under 0.3 kJ/mol, if anything.", "net_unpaired_electrons": 0, "ligand_atoms_at_bonding_distance": "Y has 10 C and 1 O", "dipole_D": 0.49, "structure_Å": "Y 0.188 -0.280 0.179; O -0.634 1.023 -1.148; C -2.436 2.574 -1.511; C -0.172 2.888 -2.599; C -1.797 -1.823 -2.467; C 0.153 3.035 1.724; C -1.209 1.880 -2.104; C 0.646 -2.885 0.201; C -0.525 -2.698 0.972; C 2.511 0.119 1.367; C 1.659 -0.355 2.394; C 0.335 -2.552 -1.150; C -1.559 -2.256 0.093; C 2.051 1.414 0.979; C 0.657 0.630 2.615; C -1.037 -2.183 -1.226; C 0.910 1.740 1.755; H -3.163 1.827 -1.158; H -2.930 3.216 -2.256; H -2.138 3.199 -0.653; H 0.705 2.364 -3.008; H 0.164 3.527 -1.766; H -0.590 3.535 -3.388; H -2.246 -2.719 -2.928; H -1.143 -1.356 -3.219; H -2.612 -1.118 -2.248; H 0.217 3.512 0.735; H 0.559 3.745 2.464; H -0.913 2.893 1.960; H -1.544 1.273 -2.974; H 1.613 -3.220 0.572; H -0.625 -2.870 2.042; H 3.384 -0.397 0.969; H 1.740 -1.312 2.905; H 1.018 -2.613 -1.999; H -2.592 -2.043 0.373; H 2.500 2.054 0.220; H -0.138 0.577 3.360"}}}, "run_times": ["r²SCAN single point on a molecule, to choose its spin, in VASP (76 atoms): 75 s on 32 vCPUs (AMD EPYC).", "rev-vdW-DF2 relaxation of a crystal and its cell in VASP (152 atoms): 2,696 s on 16 vCPUs (AMD EPYC).", "single points on a crystal, up to r²SCAN+rVV10, in VASP (152 atoms): 772 s on 16 vCPUs (AMD EPYC).", "single points on a crystal, up to PBE0, in VASP (152 atoms): 3,348 s on 32 vCPUs (AMD EPYC).", "rev-vdW-DF2 single point on a molecule in its crystal's shape, in VASP (76 atoms): 201 s on 32 vCPUs (AMD EPYC).", "a search of a molecule's shapes, with the learned potential OrbMol-v2, 3 runs (38 to 76 atoms): 324 to 1,374 s each on 8 vCPUs (AMD EPYC, Intel Xeon).", "rev-vdW-DF2 relaxation of a molecule in VASP, 3 runs (76 atoms): 1,018 to 3,691 s each on 32 vCPUs (AMD EPYC).", "single points on a molecule, up to r²SCAN+rVV10, in VASP (76 atoms): 404 s on 32 vCPUs (AMD EPYC).", "single points on a molecule, up to PBE0, in VASP (76 atoms): 437 s on 32 vCPUs (AMD EPYC).", "r²SCAN single point on a molecule, to choose its spin, in VASP (38 atoms): 83 s on 16 vCPUs (AMD EPYC).", "rev-vdW-DF2 relaxation of a molecule in VASP, 3 runs (38 atoms): 1,251 to 4,529 s each on 16 vCPUs (AMD EPYC, Intel Xeon).", "single points on a molecule, up to r²SCAN+rVV10, in VASP (38 atoms): 406 s on 16 vCPUs (Intel Xeon).", "single points on a molecule, up to PBE0, in VASP (38 atoms): 272 s on 16 vCPUs (Intel Xeon)."]}